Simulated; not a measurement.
{"formula": "Rb2TeF6", "space_group": "I4/m", "property": "spin–orbit splittings at the band edges", "method": {"name": "r²SCAN with spin–orbit coupling", "program": "dft", "known_error": "In our tests on 11 semiconductors with no atom heavier than tellurium, r²SCAN's split-off energies were typically 5% under the measured ones (in Carrier and Wei, arXiv:cond-mat/0403409), while its gaps are usually too narrow, and its spin splittings have had only one test against measurement (Sakano et al., arXiv:1205.3005)."}, "notes": ["The bands, and so the gap, were made self-consistent with spin–orbit coupling, with no atom moved.", "The crystal has an inversion, which with time reversal keeps every level twofold, so no band's spins are split.", "Coordinates of k are in the reciprocal axes of the conventional cell.", "The remaining notes are on the crystal's structure and ground state.", "The gap of a halide in r²SCAN is typically 25 to 35% too narrow, by our tests.", "With spin–orbit coupling a gap in r²SCAN is usually too narrow, so it needn't be nearer the real one than the gap without."], "caution": "The crystal's structure or ground state is in some doubt; see the notes after the results.", "values": {"r²SCAN_gap_without_the_coupling_eV": 4.59, "r²SCAN_gap_with_the_coupling_eV": 4.32, "valence_top_at": "near k = (0.17, 0.17, 1)", "conduction_bottom_at": "Γ", "valence_spin_splitting_meV": 0, "valence_spin_splitting_coefficient_α_eV_Å": 0, "conduction_spin_splitting_meV": 0, "conduction_spin_splitting_coefficient_α_eV_Å": 0}, "structure": {"cell": {"a": 6.318, "c": 9.347}, "sites": [["Rb", "4d", 0, 0.5, 0.25], ["Te", "2a", 0, 0, 0], ["F", "4e", 0, 0, 0.2231], ["F", "8h", 0.1613, 0.286, 0]], "relaxed_in": "r²SCAN", "starting_structure": "a calculated one from the Open Quantum Materials Database"}, "ground_state": {"method": "r²SCAN", "program": "dft", "energy_above_hull_meV_per_atom": 82, "magnetic_order": "none"}, "notes_on_the_results": {"notes": ["Without the coupling, the conduction edge at the zone-boundary point k = (0.5, 0, 0.5) has three levels within 544 meV. With it, the second pair of levels there lies 700 meV higher than the first, and the third 1.00 eV higher. The closest fit to one threefold level has a split-off energy of 723 meV. That doesn't count as a value, since levels so far apart may be unrelated, and fit by chance.", "Without the coupling, the valence edge isn't a threefold level that lies clear of the other bands, so it gets no split-off energy.", "The remaining notes are on the crystal's structure and ground state.", "The crystal's relaxation moved far from the starting structure."]}, "run_times": {"this_property": ["r²SCAN+SOC single point with band energies (9 atoms, 4×4×4 k-mesh, with a search for the band edges over many further k-points): 8 s on 16 vCPUs (Intel Xeon)."]}}